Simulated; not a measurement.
{"formula": "Hg3BeS4", "space_group": "I-42m", "property": "Raman spectrum", "method": {"name": "harmonic modes at Γ, from force constants, Born charges and Raman tensors by perturbation theory in r²SCAN, with Placzek's formula for a powder's areas at 532 nm and 300 K, off resonance", "program": "The DFT code, with our own scripts for the modes, their symmetries and their areas", "known_error": "In our tests on 40 insulators, half of 110 measured Raman lines were met within 1.4%, and nine in ten within 7%; the line of largest area was the one that is measured strongest in 8 of 10 crystals (whose spectra we took from memory), and no efficiency was set against a measured one."}, "notes": ["Strongest means of largest area. Widths aren't calculated, and a narrow line may stand taller.", "Only a few kinds of bond are examined in naming a mode's motion, so it may also stretch others.", "Stability away from Γ wasn't calculated.", "The values leave out spin–orbit coupling."], "caution": "Some of these results are doubtful; see the notes after them.", "values": {"lines_allowed_by_symmetry": 14, "strongest_line_cm-1": 57, "strongest_line_percent_of_area": 32, "strongest_line_efficiency_1e-9_per_cm_per_sr": 4200, "total_efficiency_1e-9_per_cm_per_sr": 13000, "lines": [{"frequency_cm-1": 28, "symmetry": "E", "area_percent_of_strongest": null, "kinetic_energy_and_motion": "Hg 93%"}, {"frequency_cm-1": 35, "symmetry": "B1", "area_percent_of_strongest": null, "kinetic_energy_and_motion": "Hg 95%"}, {"frequency_cm-1": 46, "symmetry": "B2", "area_percent_of_strongest": null, "kinetic_energy_and_motion": "Hg 87%"}, {"frequency_cm-1": 57, "symmetry": "E", "area_percent_of_strongest": 100, "kinetic_energy_and_motion": "Hg 91%"}, {"frequency_cm-1": 149, "symmetry": "E", "area_percent_of_strongest": 59, "kinetic_energy_and_motion": "S 68%, Hg 26%; shifts BeS₄ groups"}, {"frequency_cm-1": 157, "symmetry": "B2", "area_percent_of_strongest": 20, "kinetic_energy_and_motion": "S 66%, Hg 29%; shifts BeS₄ groups"}, {"frequency_cm-1": 250, "symmetry": "E", "area_percent_of_strongest": "<1", "kinetic_energy_and_motion": "S 94%; turns BeS₄ groups"}, {"frequency_cm-1": 262, "symmetry": "B2", "area_percent_of_strongest": 20, "kinetic_energy_and_motion": "S 93%; bends BeS₄ groups"}, {"frequency_cm-1": 271, "symmetry": "A1", "area_percent_of_strongest": 12, "kinetic_energy_and_motion": "S 100%; bends BeS₄ groups"}, {"frequency_cm-1": 274, "symmetry": "E", "area_percent_of_strongest": 24, "kinetic_energy_and_motion": "S 93%; bends BeS₄ groups"}, {"frequency_cm-1": 302, "symmetry": "B1", "area_percent_of_strongest": "<1", "kinetic_energy_and_motion": "S 95%; bends BeS₄ groups"}, {"frequency_cm-1": 316, "symmetry": "A1", "area_percent_of_strongest": 59, "kinetic_energy_and_motion": "S 100%; stretches Be–S symmetrically"}, {"frequency_cm-1": 476, "symmetry": "E", "area_percent_of_strongest": 11, "kinetic_energy_and_motion": "Be 87%; stretches Be–S antisymmetrically"}, {"frequency_cm-1": 489, "symmetry": "B2", "area_percent_of_strongest": 5, "kinetic_energy_and_motion": "Be 87%; stretches Be–S antisymmetrically"}], "optical_modes_by_where_symmetry_allows_them": {"Raman": "2A1 + 2B1", "Raman and infrared": "4B2 + 6E", "neither Raman nor infrared": "A2"}, "mean_electronic_permittivity": 7.93}, "structure": {"cell": {"a": 5.661, "c": 11.19}, "sites": [["Hg", "2a", 0, 0, 0], ["Hg", "4d", 0, 0.5, 0.25], ["Be", "2b", 0, 0, 0.5], ["S", "8i", 0.2164, 0.2164, 0.39]], "relaxed_in": "r²SCAN", "starting_structure": "a calculated one from the Open Quantum Materials Database"}, "ground_state": {"method": "r²SCAN", "program": "dft", "energy_above_hull_meV_per_atom": 50, "magnetic_order": "none"}, "notes_on_the_results": {"notes": ["Its lines under 50 cm⁻¹ aren't counted among the strongest, in the shares or in the efficiencies. They lie close to the laser's own line, and their areas go nearly as the inverse square of an unsure frequency. As calculated, and in percent of the strongest line above 50 cm⁻¹, those areas are 72 at 28, 3 at 35 and 128 at 46 cm⁻¹.", "With a least direct gap of only 0.79 eV in r²SCAN, the Raman strengths are rough, and in our test a gap of 1.2 eV gave ZnO the wrong strongest line. They grow fast as a gap narrows, so any error in the gap shows in them, and a laser of 2.33 eV that is near the real gap, or above it, gives other strengths, by resonance.", "Polar modes are given at their transverse frequencies, with only the Raman area that is scattered within about 15 cm⁻¹ of those. Their longitudinal and oblique waves scatter at other frequencies, up to 512 cm⁻¹, and are left out of the lines, the total and the shares.", "The remaining notes are on the crystal's structure and ground state.", "Without spin–orbit coupling, a narrow gap in r²SCAN of a compound of Sb, Te, Hg or Tl can be too wide as well as too narrow."]}, "run_times": {"this_property": ["r²SCAN DFPT Γ-point phonons, permittivity and Born charges with their ground state (8 atoms, 200 k-points, 600-point k-mesh for the density and further k-points of its own for the field's response): 89 s on 16 vCPUs (AMD EPYC).", "r²SCAN DFPT Raman tensors and χ⁽²⁾ with their ground state (8 atoms, 4×4×4 k-mesh, 11×11×11 k-mesh for the density and further k-points of its own for the field's response): 2.5 min on 16 vCPUs (AMD EPYC).", "Together these used 64 vCPU-minutes."]}}